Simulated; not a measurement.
{"formula": "SiBiP", "space_group": "P3m1", "property": "band gap", "method": {"name": "HSE06, without phonons or spin–orbit coupling, but for the values that name the coupling", "program": "dft", "known_error": "In our tests HSE06 closed several narrow gaps, of up to 0.3 eV, and an optical one of 0.75 eV. A zero can also be false where the real crystal has a lower symmetry."}, "structure": {"cell": {"a": 3.464, "c": 7.146}, "sites": [["Si", "1a", 0, 0, 0], ["Bi", "1a", 0, 0, 0.38], ["P", "1b", "1/3", "2/3", 0.855]], "relaxed_in": "r²SCAN+rVV10", "starting_structure": "a calculated one from the Alexandria database"}, "values": {"band_gap_eV": 0.0, "band_gap_with_spin_orbit_eV": 0.0}, "ground_state": {"method": "r²SCAN+rVV10", "program": "dft", "energy_above_hull_meV_per_atom": 46, "band_gap_eV": 0.0, "band_gap_with_spin_orbit_eV": 0.0, "magnetic_order": "none"}, "notes_on_the_results": {"notes": ["When HSE06 is made self-consistent with spin–orbit coupling, there is still no gap.", "The remaining notes are on the crystal's structure and ground state.", "The crystal's relaxation began in space group P1 with 3 atoms in the primitive cell, and ended within 0.03 Å of the higher symmetry of space group P3m1."]}, "run_times": {"this_property": ["HSE06 single point with band energies (3 atoms, 224 k-points, bands at 4 k-points): 85 s on 16 vCPUs (AMD EPYC).", "r²SCAN+SOC single point with band energies (3 atoms, 400 k-points, with a search for the band edges over many further k-points): 12 s on 16 vCPUs (AMD EPYC).", "HSE06+SOC single point with band energies (3 atoms, 224 k-points, bands at 3 k-points): 4.6 min on 16 vCPUs (AMD EPYC).", "r²SCAN single point (3 atoms, 140 k-points): 9 s on 4 vCPUs (AMD EPYC).", "r²SCAN single point (3 atoms, 3,040 k-points): 20 s on 16 vCPUs (AMD EPYC).", "r²SCAN single point with band energies (3 atoms, 605 k-points, bands at 1,569 k-points): 14 s on 16 vCPUs (AMD EPYC).", "Together these used 1.8 vCPU-hours."]}}